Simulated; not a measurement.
{"formula": "Mo3Fe3C", "space_group": "Fd-3m", "property": "plasma frequency and Fermi velocity", "method": {"name": "r²SCAN", "program": "The DFT code and BoltzTraP2 26.3.1", "known_error": "In our tests on 28 metals, its plasma frequencies missed the measured ones by 13% in the median and were mostly too high, most of all in the magnets Fe and FeSn, at 1.7 and 2.6 times the measured."}, "notes": ["BoltzTraP2 interpolated the bands from 165 irreducible k-points. The sums over the Fermi surface are at 300 K, without spin–orbit coupling. The plasma frequency is Drude's, unscreened. All electrons are taken to have one mean free path λ, which isn't calculated. Correlations that make electrons heavier are left out.", "These are the figures of the magnetic order that is given, and can change much with that order.", "The remaining notes are on the crystal's structure and ground state.", "r²SCAN puts the magnetic metals Cr, Fe and Co too low in energy beside many of their compounds, so one that has been made can seem unstable, most of all where that element is among its competing phases.", "r²SCAN can give a metal moments that are too large, or that the real one lacks, and can choose the wrong order."], "values": {"plasma_frequency_eV": 2.72, "rms_fermi_velocity_1e5_m_per_s": 2.09, "resistivity_times_mean_free_path_1e-16_ohm_m2": 15.2, "spin_polarisation_of_current_percent": 1}, "structure": {"origin_choice": 2, "cell": {"a": 11.187}, "sites": [["Mo", "48f", 0.4328, 0.125, 0.125], ["Fe", "16c", 0, 0, 0], ["Fe", "32e", 0.207, 0.207, 0.207], ["C", "16d", 0.5, 0.5, 0.5]], "relaxed_in": "r²SCAN", "starting_structure": "a calculated one from the Materials Project"}, "ground_state": {"method": "r²SCAN", "program": "dft", "energy_above_hull_meV_per_atom": 59, "magnetic_order": "ferromagnetic"}, "notes_on_the_results": {"notes": ["The mean plasma frequency is 1.93 eV for the majority spin and 1.92 eV for the minority spin, which add in squares. In these sums the two spins have 0.47 and 0.34 states per eV and atom, with root-mean-square velocities of 1.94 and 2.27 × 10⁵ m/s. With one relaxation time, the current's spin polarisation is 1%, in favour of the majority spin."]}, "run_times": {"this_property": ["r²SCAN single point with band energies, 10 runs (28 atoms, 7×7×7 k-mesh, spin-polarised): from 25 s (bands at 16 k-points) to 95 s (bands at 165 k-points) on 16 vCPUs (AMD EPYC), summing to 11 min.", "BoltzTraP2, band interpolation and Boltzmann transport, 4 runs (28 atoms, 28 bands): from 6 s (16 irreducible k-points) to 8 s (165 irreducible k-points) on 4 vCPUs (AMD EPYC), summing to 29 s.", "Together these used 2.9 vCPU-hours."]}}